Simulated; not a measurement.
{"molecule": "VEtCl3", "what": "The cross section and rate for the ionisation of trichloro(ethyl)vanadium by electrons, with its polarisability, in the gas", "formula": "C2H5Cl3V", "ligands": {"Et": "ethyl"}, "about": "Each species is calculated as one molecule in vacuum, in its lowest form found. Molecules are chosen to fill series, and some have never been made.", "series": ["The ions of MEtCl3, in the gas", "The ions of VCl3X, in the gas", "The ions of VEt₄₋ₙClₙ, in the gas"], "method": {"structure": "The lowest form found of the neutral, a doublet, from starts that the learned potential OrbMol-v2 proposed. It was relaxed in ωB97X-D3(BJ), in PySCF.", "cross_section": "The binary-encounter-Bethe (BEB) model of Kim and Rudd (Phys. Rev. A 50, 3954), a formula with no fitted constant, on the binding and kinetic energies of Hartree–Fock orbitals from PySCF 2.15.1. Those are in def2-TZVP. The level with the largest share (42%) of the orbital that ωB97X-D3(BJ)'s ion lacks is moved to ωB97M-V's vertical ionisation energy, as is any that lies above that, and the others keep Hartree–Fock's energies, which are often too deep. The rates depend strongly on those levels, so they're rougher than the peak. It's the total over all the ions that a collision gives, but leaves out excitation followed by autoionisation. Orbitals of like energies are listed together. Atoms beyond Ne have that basis uncontracted, and SBKJC core potentials, after Huo and Kim (Chem. Phys. Lett. 319, 576). Ionisation from those cores is left out.", "on_G₀W₀'s_levels": "The same sum, on ωB97X-D3(BJ)'s orbitals in that basis, with their binding energies from PySCF's G₀W₀ (density-fitted, by analytic continuation), and with no level moved. Each estimates a band of the photoelectron spectrum, without spin–orbit coupling, though beyond about 20 eV a real band often breaks up into satellites. Levels that DFT puts deeper than 40 eV only keep DFT's energies, and are marked so. A level's make-up is Löwdin's, in the free atoms' orbitals. Each spin has levels of its own, which only roughly stand for the ion's multiplets.", "dipole_and_polarisability": "ωB97M-V without its VV10 term, in PySCF, with all electrons in x2c-TZVPPall and diffuse functions. The polarisability is the electronic part alone, from the dipole in small static fields."}, "checks_against_measurements": ["On 1 measured peak cross section of a transition metal's compound, BEB on Hartree–Fock's levels is off by 0.30 Å² (2.0%), but that is too few to judge. BEB on G₀W₀'s levels is off by 9.7%.", "The rates, and the cross sections away from the peak, aren't checked.", "On 23 measured first photoelectron bands of transition metals' compounds (mostly closed shells), G₀W₀ is off by a mean of 0.25 eV (2.6%) and at most 0.7 eV, which passes the limit of 5% that was set beforehand. Their deeper levels aren't checked.", "On 16 measured polarisabilities (of hydrides, halides, three metallocenes and OsO4), ωB97M-V is off by a mean of 0.31 Å³ (3.6%), which passes the limit of 6% that was set beforehand, as do its trends. It had no case like this one, so this counts as unchecked."], "doubts": ["Some of these results are doubtful; see the notes after them."], "vertical_ionisation_energy_eV": {"ωB97M-V": 8.96, "PBE0-D3(BJ)": 8.76, "r²SCAN-D4": 8.27, "B2GP-PLYP-D3(BJ)": 8.05, "CCSD(T)": 8.48}, "Hartree–Fock_orbitals_[binding_eV,kinetic_eV,electrons]": [[11.9, 43.2, 1, "moved to the ionisation energy"], [12.0, 24.3, 2], [12.2, 38.5, 1], [12.5, 23.8, 2], [12.9, 24.6, 3], [13.2, 23.2, 3], [13.6, 38.8, 1], [13.9, 32.0, 5], [14.6, 25.1, 1], [15.2, 28.4, 2], [15.8, 39.1, 1], [16.1, 62.6, 1], [16.2, 32.7, 1], [16.9, 66.7, 1], [17.5, 87.3, 1], [17.8, 27.3, 1], [18.4, 34.0, 1], [18.6, 25.2, 1], [23.9, 35.2, 1], [24.8, 35.6, 1], [28.9, 31.4, 1], [29.1, 17.0, 5], [29.3, 18.7, 1], [30.0, 33.1, 1], [56.0, 74.1, 2], [57.4, 74.5, 1], [60.8, 75.2, 2], [61.8, 75.3, 1], [89.6, 41.1, 1], [93.4, 41.3, 1], [307.1, 435.9, 4]], "BEB_cross_section_Å²": {"10 eV": 0.0736, "12 eV": 0.22, "15 eV": 1.72, "20 eV": 5.65, "30 eV": 11.2, "50 eV": 15.9, "70 eV": 16.9, "100 eV": 16.5, "200 eV": 13.2, "500 eV": 7.77, "1000 eV": 4.72}, "its_peak": {"eV": 76, "Å²": 16.9}, "BEB_rate_coefficient_for_Maxwellian_electrons_m³_per_s": {"kT = 2 eV": {"value": 2.7e-16, "with_the_methods'_highest_and_lowest_ionisation_energies": [2.7e-16, 3.5e-16]}, "kT = 3 eV": {"value": 2.6e-15, "with_the_methods'_highest_and_lowest_ionisation_energies": [2.6e-15, 2.9e-15]}, "kT = 5 eV": {"value": 1.9e-14, "with_the_methods'_highest_and_lowest_ionisation_energies": [1.9e-14, 2e-14]}, "kT = 10 eV": {"value": 1.1e-13, "with_the_methods'_highest_and_lowest_ionisation_energies": [1.1e-13, 1.1e-13]}}, "on_G₀W₀'s_levels": {"G₀W₀_levels_[binding_eV,kinetic_eV,electrons,make-up]": [[9.3, 93.6, 1, "50% Cl 3p, 46% V 3d"], [10.7, 53.8, 2, "48% C 2p, 24% V 3d"], [11.5, 24.6, 2, "100% Cl 3p"], [12.0, 25.7, 3, "90% Cl 3p"], [12.1, 28.3, 1, "89% Cl 3p"], [12.5, 26.3, 3, "89% Cl 3p"], [12.7, 27.4, 2, "84% Cl 3p"], [13.0, 36.7, 2, "68% Cl 3p"], [13.2, 44.7, 1, "59% Cl 3p, 29% V 3d"], [13.3, 30.4, 1, "37% Cl 3p, 31% C 2p"], [13.3, 35.7, 3, "48% Cl 3p"], [13.6, 31.5, 1, "74% Cl 3p"], [13.7, 35.9, 1, "76% Cl 3p"], [14.0, 39.8, 1, "56% C 2p"], [14.1, 31.6, 1, "66% C 2p"], [15.3, 28.1, 2, "64% C 2p, 24% H 1s"], [16.2, 25.3, 2, "62% C 2p, 29% H 1s"], [20.8, 35.7, 2, "38% C 2s, 36% H 1s"], [24.6, 36.2, 2, "60% C 2s, 28% H 1s"], [24.7, 16.5, 5, "92% Cl 3s"], [25.1, 15.7, 1, "83% Cl 3s"], [49.9, 73.9, 2, "98% V 3p", "DFT's"], [51.6, 74.4, 4, "99% V 3p", "DFT's"], [78.6, 40.9, 2, "97% V 3s", "DFT's"], [280.2, 435.5, 4, "99% C 1s", "DFT's"]], "BEB_cross_section_Å²": {"10 eV": 0.0228, "12 eV": 0.262, "15 eV": 2.56, "20 eV": 7.24, "30 eV": 13.6, "50 eV": 18.6, "70 eV": 19.6, "100 eV": 19.0, "200 eV": 15.0, "500 eV": 8.78, "1000 eV": 5.31}, "its_peak": {"eV": 72, "Å²": 19.6}, "BEB_rate_coefficient_for_Maxwellian_electrons_m³_per_s": {"kT = 2 eV": 3.5e-16, "kT = 3 eV": 3.4e-15, "kT = 5 eV": 2.5e-14, "kT = 10 eV": 1.3e-13}, "agreement": "Its first level, at 9.35 eV, is 4% above ωB97M-V's vertical ionisation energy. Its peak is 16% above that on Hartree–Fock's levels, and its rate at kT = 3 eV is 32% above theirs."}, "in_ωB97M-V": {"dipole_moment_D": 2.37, "mean_polarisability_Å³": 16.0}, "atoms_in_ωB97X-D3(BJ)_Å": "V 0.000 0.000 0.000; C 0.717 -0.261 -2.851; C 0.244 -1.053 -1.645; H -0.060 0.421 -3.199; H 0.967 -0.938 -3.675; H 1.609 0.325 -2.620; H -0.685 -1.607 -1.811; H 1.005 -1.747 -1.255; Cl -1.523 1.351 -0.639; Cl -0.574 -1.412 1.510; Cl 1.927 0.842 0.433", "notes_on_the_results": {"doubts": ["ωB97M-V is 0.48 eV from CCSD(T) for the vertical ionisation energy, so the main value is unsure.", "CCSD(T) is unsure, since its triples move it by 0.87 eV for the vertical ionisation energy.", "In the reference determinant of B2GP-PLYP-D3(BJ), VEtCl3 is a mixture of spins (⟨S²⟩ is 0.95, against 0.75 for a pure doublet), which makes B2GP-PLYP-D3(BJ) less sure."]}, "run_times": ["ωB97X-D3(BJ) relaxations of a neutral species, with its vibrations, and its single points in four functionals and with spin–orbit coupling, and its ions at that structure, its Hartree–Fock orbitals and its dipole in small fields, in PySCF (11 atoms): 1,406 s on 8 vCPUs (AMD EPYC).", "ωB97X-D3(BJ) single points of a neutral and its cation, with the neutral's Hartree–Fock orbitals and G0W0 levels, in PySCF (11 atoms): 305 s on 4 vCPUs (AMD EPYC)."]}